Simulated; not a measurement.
{"formula": "Y2HfO5", "space_group": "Cmcm", "property": "large polarons", "method": {"name": "r²SCAN, by Fröhlich's model and Feynman's solution of it, from the band masses, the Born charges and the vibrations at Γ", "program": "dft", "known_error": "In our tests on six simple semiconductors and halides, the electrons' coupling lay within 20% of the value that follows from measurements in five (listed by Devreese, arXiv:cond-mat/0004497) and was half of it in CuCl (whose measured phonon we took from memory), and holes, edges of d or f bands and compounds of Pb, Bi or Po weren't tested."}, "notes": ["Spin–orbit coupling is left out. Where an edge is made of the levels of Hf, other than s levels, it can change that carrier's mass severalfold, and the other values change with the mass.", "Masses are in electron masses, at the polar phonons' energy from each band edge, and α is the Fröhlich coupling. The model leaves out short-range forces, which can trap a carrier whatever its α.", "Here k is in the reciprocal vectors of the cell that is given.", "The remaining notes are on the crystal's structure and ground state.", "The gap in r²SCAN is typically 20 to 30% too narrow, by our tests."], "caution": "Some of these results are doubtful; see the notes after them.", "values": {"electron_frohlich_coupling": 1.89, "electron_polaron_binding_meV": 147, "electron_polaron_mass_m_e": 0.76, "hole_frohlich_coupling": 3.74, "hole_polaron_binding_meV": 299, "hole_polaron_mass_m_e": 5.4, "mean_longitudinal_polar_phonon_meV": 76}, "structure": {"cell": {"a": 4.091, "b": 11.187, "c": 10.835}, "sites": [["Y", "8f", 0, 0.1395, 0.0662], ["Hf", "4c", 0, 0.8232, 0.25], ["O", "4c", 0, 0.2654, 0.25], ["O", "8f", 0, 0.0486, 0.6191], ["O", "8f", 0, 0.2909, 0.5875]], "relaxed_in": "r²SCAN", "starting_structure": "a calculated one from the Materials Project"}, "ground_state": {"method": "r²SCAN", "program": "dft", "energy_above_hull_meV_per_atom": 50, "magnetic_order": "none"}, "notes_on_the_results": {"notes": ["ε∞ is 3.57 and ε₀ is 11.5, and 1/ε∞ − 1/ε₀, as a mean over directions, is 0.192. The longitudinal polar modes that screen most lie between 66 and 93 meV.", "Electrons, at Γ: the conductivity mass is 0.53, and α uses ⟨√m⟩² = 0.53. Summed over the polar modes, α is 1.89, and with a mean phonon of 76 meV the length √(ħ/2mω) is 9.7 Å. The polaron is bound by 147 meV, and its mass is 0.76.", "Holes, at a point near k = (0.33, 0, 0): the conductivity mass is 1.9, and α uses ⟨√m⟩² = 2.1. Summed over the polar modes, α is 3.74, and with a mean phonon of 76 meV the length √(ħ/2mω) is 4.9 Å. The polaron is bound by 299 meV, and its mass is 5.4. With the band's anisotropy, the coupling is taken to add to the polaron's mass as α = 4.34 would in a round band. By direction and band, the masses run from about 1.0 to 3.6 or more, so one mass stands for them only roughly. So heavy a carrier, with so short a length, may really be a small polaron, which this model doesn't describe.", "The remaining notes are on the crystal's structure and ground state.", "Another structure of this formula, one from the Materials Project in space group Pnma, lies 18 meV per atom below the crystal."]}, "run_times": {"this_property": ["r²SCAN DFPT Γ-point phonons, permittivity and Born charges with their ground state (16 atoms, 48 k-points, further k-points of its own for the field's response): 43 s on 16 vCPUs (AMD EPYC).", "r²SCAN single point with band energies, 2 runs (16 atoms, 48 k-points): 9 s (bands at 56 k-points) and 13 s (bands at 98 k-points) on 16 vCPUs (AMD EPYC).", "Together these used 17 vCPU-minutes."]}}